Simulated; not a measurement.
{"case": "Zn in place of Ge at the interface of GaAs on Ge(001)", "method": "The results below are calculated by density functional theory, and not measured. Each follows the name of its functional. The learned potential PET-MAD relaxed 133 starting structures. From its lowest and displacements of the best, r²SCAN in our DFT code (PAW, 500 eV, Gaussian smearing of 0.1 eV) relaxed 13 to 0.02 eV/Å on a shifted 3×3 k-mesh, and gave the listed sites' values on 7×7. The cell keeps the clean superlattice's size. HSE06, also in our DFT code, ran on the whole cell at r²SCAN's structures. Its value is its difference from r²SCAN on 2×2, added to r²SCAN's. Taking that on 2×2 with another shift instead moves the energies and shifts that are given by up to 0.04 eV. For 1 of HSE06's sites our DFT code warned that a state with a gap or unpaired electrons might lie lower, which wasn't pursued. Band edges are the bulk crystal's in the same functional, placed in the cell by the potential at its atoms. For the lower density, only each region's lowest site, and any undistorted rival of a distorted one, were relaxed again by r²SCAN in a wider cell, with spin where they had it and values on 4×4. The meshes leave a change of under about 0.03 eV between the densities unresolved. A site has spin only where a moment is given. Nothing has spin–orbit coupling.", "check_against_measurements": "Eight partition energies, of B, P and As between Si or Ge and SiGe and of Be and Zn at junctions on GaAs and InP, were compared with values worked out from measured concentrations, after scaling to the measured alloy where that differed. r²SCAN had the preferred side right in all eight and missed them by 0.05 eV (root mean square), and HSE06 by 0.07 eV, against 0.12 eV for guessing no preference. Arsenic was tested only against Ge, and the values on Si are means over two ordered alloys, of which that with 25% Ge gave P no preference. No measurement tested the segregation energies to the interface itself, the shifts, the offsets, any interstitial, any other dopant or host, or any other sort of junction.", "numerical_checks": "In 13 cases at such junctions, r²SCAN single points in VASP came within 0.02 eV of our DFT code's for one segregation energy each and any shift, and a finer k-mesh moved those by up to 0.02 eV. A longer search found no lower site for that energy. In eight more, with Li, Na, Cu, Br, Tl, Pb, Sc and Cd, r²SCAN in VASP came within 0.03 eV.", "limits": "This is one ordered interface at 0 K, with one dopant atom in each cell. It has no steps, dislocations, vacancies, clusters or second phases, which can dominate a real sample, and nothing tests whether so much of the dopant would dissolve.", "interface": "Calculated figures here are r²SCAN's, unless another method is named. The cell is a coherent (001) superlattice of 28 Å of Ge and 28 Å of GaAs, in the diamond and zinc-blende structures, at r²SCAN's lattice constant of Ge (a = 5.676 Å). The GaAs is stretched by 0.2% in the plane. Each interface has one plane of Ge and Ga in a chequered pattern, between a plane of Ge and one of As, which keeps it neutral. In r²SCAN the clean cell has a gap of only 0.23 eV on a k-mesh through Γ, so a small shift of the bands can move charge between the layers. The atoms and the period were relaxed in r²SCAN from the ideal lattice's sites. No other arrangement was tried, and there are no dislocations.", "definitions": "The segregation energy is that of the cell with Zn on the lowest site found at the interface, less that with it on the lowest found in one side's interior, both in place of Ge. It is negative where the dopant prefers the interface, which reaches from about 3.5 Å under the boundary to 3.6 Å over it. The boundary is the height at which Ge, below, meets GaAs. The energies in sites count from that lowest site at the interface. Every cell is neutral and has one dopant, so in an interior too the dopants form a sheet. Its carriers can pass to the other side, 1 to 2 nm away, so that reference isn't a bulk crystal's at a set Fermi level. The shift is the rise that the dopant gives to the bands of GaAs against those of Ge, from the electrostatic potential at each side's deep atoms, followed along its slope to the boundary. Only one of the cell's two interfaces is doped. An offset is the edge of GaAs less that of Ge. Zn was also tried as an interstitial, with DFT only where the potential put that near the lowest. Sites that replace different atoms are compared at the chemical potentials that the crystals Ge and GaAs set. It wasn't tried in place of Ga or As, where it may lie lower.", "warnings": ["Some of these results are doubtful; see the notes after them."], "dopant_density_in_1e14_per_cm2": 1.55, "segregation_energy_eV": {"from the interior of Ge": {"r2SCAN": -0.57, "HSE06": -0.71}}, "band_offset_shift_eV": {"r2SCAN": null, "HSE06": null}, "lowest_site_at_the_interface": {"relaxed_in": "r2SCAN", "place": "the first atomic layer of Ge", "sort": "in place of Ge", "height_over_the_boundary_A": 0.1, "neighbours": "2 As at 2.41 Å and 2 Ge at 2.50 Å", "replaces_atom": 79}, "band_offsets_eV": {"r2SCAN": {"clean": {"valence": -0.75, "conduction": -0.16}}, "HSE06": {"clean": {"valence": -0.8, "conduction": -0.23}}}, "at_a_lower_density_in_r2SCAN": {"dopant_density_in_1e14_per_cm2": 0.78, "segregation_energy_eV": {"from the interior of Ge": -0.79}, "band_offset_shift_eV": null, "neighbours_at_the_interface": "2 As at 2.43 Å and 2 Ge at 2.45 Å"}, "sites": [{"relaxed_in": "r2SCAN", "place": "the interior of Ge", "sort": "in place of Ge", "height_over_the_boundary_A": -15.6, "neighbours": "4 Ge at 2.40 to 2.41 Å", "replaces_atom": 33, "counts_as_the_interface": false, "energy_eV": {"r2SCAN": 0.57, "HSE06": 0.71}}, {"relaxed_in": "r2SCAN", "place": "the seventh atomic layer of Ge", "sort": "in place of Ge", "height_over_the_boundary_A": -8.5, "neighbours": "4 Ge at 2.40 to 2.41 Å", "replaces_atom": 53, "counts_as_the_interface": false, "energy_eV": {"r2SCAN": 0.59}}, {"relaxed_in": "r2SCAN", "place": "the third atomic layer of Ge", "sort": "in place of Ge", "height_over_the_boundary_A": -2.8, "neighbours": "4 Ge at 2.37 to 2.46 Å", "replaces_atom": 69, "counts_as_the_interface": true, "energy_eV": {"r2SCAN": 0.75}, "band_offset_shift_eV": {"r2SCAN": null}}, {"relaxed_in": "r2SCAN", "place": "the second atomic layer of Ge", "sort": "in place of Ge", "height_over_the_boundary_A": -1.5, "neighbours": "3 Ge at 2.39 to 2.43 Å and 1 Ga at 2.53 Å", "replaces_atom": 73, "counts_as_the_interface": true, "energy_eV": {"r2SCAN": 0.62}, "band_offset_shift_eV": {"r2SCAN": null}}, {"relaxed_in": "r2SCAN", "place": "the first atomic layer of Ge", "sort": "in place of Ge", "height_over_the_boundary_A": 0.1, "neighbours": "2 As at 2.41 Å and 2 Ge at 2.50 Å", "replaces_atom": 79, "counts_as_the_interface": true, "energy_eV": {"r2SCAN": 0.0, "HSE06": 0.0}, "band_offset_shift_eV": {"r2SCAN": null, "HSE06": null}}], "change_in_an_electrons_potential_energy": {"about": "In r²SCAN, with the dopant on that lowest site: the median over the other atoms in slices of 4 Å, against the deep atoms of Ge.", "height_over_the_boundary_A": [-25, -22, -18, -14, -10, -6, -2, 2, 6, 10, 14, 18, 22, 26, 28], "eV": [0.0, -0.02, -0.03, -0.01, 0.04, 0.18, 0.36, 0.6, 0.5, 0.39, 0.3, 0.21, 0.15, 0.08, 0.03]}, "why_null": ["For r²SCAN's shift, HSE06's shift, the lower density's shift and a shift in sites: the doped cell has a partly filled band or bent bands, so that the shift depends on where it's read."], "structures": {"about": "Cartesian positions in Å, both relaxed in r²SCAN. The doped one has the lowest site at the interface, and began from PET-MAD's relaxed structure. Atoms count from 1.", "cell": [[8.0271, 0.0, 0.0], [0.0, 8.0271, 0.0], [0.0, 0.0, 56.6825]], "boundary_z": 27.61, "clean": ["Ge 1.981 0.001 0.694", "Ge 5.995 4.014 0.694", "Ge 6.045 0.001 0.694", "Ge 2.031 4.014 0.694", "Ge 2.006 2.007 2.114", "Ge 6.020 6.021 2.114", "Ge 2.006 6.021 2.114", "Ge 6.020 2.007 2.114", "Ge 4.013 2.020 3.535", "Ge -0.001 6.034 3.535", "Ge 4.013 6.009 3.535", "Ge -0.001 1.995 3.535", "Ge -0.001 0.001 4.963", "Ge 4.013 4.015 4.963", "Ge 4.013 0.001 4.942", "Ge -0.001 4.015 4.942", "Ge 2.011 0.001 6.373", "Ge 6.024 4.015 6.373", "Ge 6.015 0.001 6.373", "Ge 2.001 4.015 6.373", "Ge 2.006 2.008 7.792", "Ge 6.020 6.022 7.792", "Ge 2.006 6.022 7.792", "Ge 6.020 2.008 7.792", "Ge 4.013 2.010 9.212", "Ge -0.001 6.024 9.212", "Ge 4.013 6.020 9.212", "Ge -0.001 2.007 9.212", "Ge -0.001 0.002 10.633", "Ge 4.013 4.015 10.633", "Ge 4.013 0.002 10.630", "Ge -0.001 4.015 10.630", "Ge 2.006 0.002 12.051", "Ge 6.020 4.015 12.051", "Ge 6.019 0.002 12.051", "Ge 2.005 4.015 12.052", "Ge 2.006 2.009 13.471", "Ge 6.019 6.022 13.471", "Ge 2.006 6.022 13.471", "Ge 6.019 2.009 13.471", "Ge 4.013 2.008 14.891", "Ge -0.001 6.021 14.891", "Ge 4.013 6.023 14.891", "Ge -0.001 2.009 14.891", "Ge -0.001 0.002 16.309", "Ge 4.013 4.015 16.309", "Ge 4.013 0.002 16.312", "Ge -0.001 4.015 16.312", "Ge 2.004 0.002 17.730", "Ge 6.017 4.015 17.730", "Ge 6.021 0.002 17.730", "Ge 2.008 4.015 17.730", "Ge 2.006 2.008 19.150", "Ge 6.019 6.022 19.150", "Ge 2.006 6.022 19.150", "Ge 6.019 2.008 19.150", "Ge 4.013 2.003 20.569", "Ge -0.001 6.017 20.569", "Ge 4.013 6.026 20.569", "Ge -0.001 2.013 20.569", "Ge -0.001 0.001 21.979", "Ge 4.013 4.015 21.979", "Ge 4.012 0.001 22.000", "Ge -0.001 4.015 22.000", "Ge 1.993 0.001 23.407", "Ge 6.007 4.014 23.407", "Ge 6.032 0.001 23.407", "Ge 2.018 4.014 23.407", "Ge 2.006 2.007 24.828", "Ge 6.019 6.021 24.828", "Ge 2.006 6.021 24.828", "Ge 6.019 2.007 24.828", "Ge 4.012 2.032 26.247", "Ge -0.001 6.046 26.247", "Ge 4.012 5.996 26.247", "Ge -0.001 1.982 26.247", "Ga -0.001 0.000 27.627", "Ga 4.013 4.014 27.627", "Ge 4.013 0.000 27.606", "Ge -0.001 4.014 27.606", "As 2.015 0.000 29.082", "As 6.029 4.013 29.082", "As 6.010 0.000 29.082", "As 1.997 4.013 29.082", "Ga 2.006 2.007 30.497", "Ga 6.020 6.020 30.497", "Ga 2.006 6.020 30.497", "Ga 6.019 2.006 30.497", "As 4.013 2.020 31.912", "As -0.001 6.034 31.912", "As 4.013 6.005 31.911", "As -0.001 1.992 31.912", "Ga -0.001 -0.001 33.339", "Ga 4.013 4.013 33.339", "Ga 4.013 -0.001 33.315", "Ga -0.001 4.013 33.315", "As 2.012 -0.001 34.741", "As 6.025 4.013 34.741", "As 6.014 -0.001 34.741", "As 2.001 4.013 34.741", "Ga 2.006 2.006 36.155", "Ga 6.020 6.019 36.155", "Ga 2.006 6.019 36.155", "Ga 6.020 2.006 36.155", "As 4.013 2.007 37.570", "As -0.001 6.021 37.570", "As 4.013 6.017 37.570", "As -0.001 2.004 37.570", "Ga 0.000 -0.001 38.985", "Ga 4.013 4.012 38.985", "Ga 4.013 -0.001 38.982", "Ga 0.000 4.012 38.982", "As 2.007 -0.001 40.398", "As 6.020 4.012 40.398", "As 6.019 -0.001 40.398", "As 2.006 4.012 40.398", "Ga 2.007 2.005 41.812", "Ga 6.020 6.019 41.812", "Ga 2.007 6.019 41.812", "Ga 6.020 2.005 41.812", "As 4.013 2.005 43.226", "As 0.000 6.018 43.226", "As 4.013 6.019 43.226", "As 0.000 2.006 43.226", "Ga 0.000 -0.001 44.639", "Ga 4.013 4.012 44.639", "Ga 4.013 -0.002 44.641", "Ga 0.000 4.012 44.641", "As 2.005 -0.001 46.054", "As 6.019 4.012 46.054", "As 6.022 -0.001 46.054", "As 2.008 4.012 46.054", "Ga 2.007 2.005 47.468", "Ga 6.020 6.019 47.468", "Ga 2.007 6.019 47.468", "Ga 6.020 2.005 47.468", "As 4.013 2.000 48.882", "As 0.000 6.014 48.882", "As 4.013 6.025 48.882", "As 0.000 2.011 48.882", "Ga 0.000 -0.001 50.284", "Ga 4.013 4.013 50.284", "Ga 4.013 -0.001 50.309", "Ga 0.000 4.013 50.309", "As 1.992 -0.001 51.712", "As 6.006 4.013 51.712", "As 6.034 -0.001 51.712", "As 2.021 4.013 51.712", "Ga 2.006 2.006 53.127", "Ga 6.020 6.020 53.127", "Ga 2.006 6.020 53.127", "Ga 6.020 2.006 53.127", "As 4.013 1.998 54.542", "As 0.000 6.011 54.542", "As 4.013 6.029 54.542", "As 0.000 2.016 54.542", "Ga 0.000 0.000 55.997", "Ga 4.013 4.014 55.997", "Ge 4.013 0.000 56.018", "Ge 0.000 4.014 56.018"], "doped": ["Ge 1.994 -0.017 0.747", "Ge 6.008 3.997 0.747", "Ge 6.058 -0.017 0.747", "Ge 2.045 3.997 0.747", "Ge 2.019 1.990 2.165", "Ge 6.033 6.004 2.165", "Ge 2.019 6.003 2.165", "Ge 6.033 1.990 2.165", "Ge 4.026 2.003 3.586", "Ge 0.013 6.017 3.586", "Ge 4.026 5.993 3.586", "Ge 0.013 1.979 3.586", "Ge 0.013 -0.015 5.013", "Ge 4.026 3.998 5.013", "Ge 4.026 -0.015 4.992", "Ge 0.013 3.998 4.993", "Ge 2.024 -0.014 6.422", "Ge 6.037 3.999 6.422", "Ge 6.028 -0.014 6.422", "Ge 2.015 3.999 6.422", "Ge 2.020 1.992 7.840", "Ge 6.033 6.006 7.841", "Ge 2.020 6.006 7.840", "Ge 6.033 1.992 7.841", "Ge 4.026 1.995 9.259", "Ge 0.013 6.009 9.259", "Ge 4.026 6.005 9.259", "Ge 0.013 1.991 9.259", "Ge 0.013 -0.013 10.679", "Ge 4.026 4.000 10.680", "Ge 4.026 -0.013 10.677", "Ge 0.013 4.000 10.675", "Ge 2.020 -0.013 12.097", "Ge 6.034 4.001 12.096", "Ge 6.033 -0.013 12.097", "Ge 2.018 4.001 12.096", "Ge 2.019 1.995 13.516", "Ge 6.035 6.007 13.516", "Ge 2.019 6.007 13.516", "Ge 6.035 1.994 13.516", "Ge 4.027 1.995 14.934", "Ge 0.013 6.007 14.938", "Ge 4.027 6.007 14.934", "Ge 0.013 1.995 14.938", "Ge 0.014 -0.013 16.356", "Ge 4.028 4.001 16.355", "Ge 4.028 -0.013 16.353", "Ge 0.014 4.001 16.360", "Ge 2.023 -0.014 17.775", "Ge 6.032 4.000 17.778", "Ge 6.033 -0.013 17.774", "Ge 2.024 4.000 17.778", "Ge 2.026 1.992 19.196", "Ge 6.031 6.009 19.196", "Ge 2.026 6.009 19.196", "Ge 6.031 1.991 19.196", "Ge 4.028 1.986 20.624", "Ge 0.014 6.009 20.606", "Ge 4.029 6.012 20.623", "Ge 0.015 1.989 20.606", "Ge 0.015 -0.014 22.027", "Ge 4.028 3.999 22.038", "Ge 4.028 -0.015 22.060", "Ge 0.014 3.999 22.016", "Ge 2.005 -0.017 23.461", "Ge 6.043 3.997 23.438", "Ge 6.051 -0.016 23.461", "Ge 2.013 3.997 23.437", "Ge 2.018 2.003 24.881", "Ge 6.039 5.991 24.881", "Ge 2.018 5.990 24.882", "Ge 6.039 2.003 24.882", "Ge 4.028 1.941 26.261", "Ge 0.014 6.053 26.315", "Ge 4.028 6.048 26.261", "Ge 0.016 1.935 26.314", "Ga 0.014 -0.019 27.774", "Ga 4.027 3.995 27.696", "Zn 4.027 -0.018 27.806", "Ge 0.014 3.994 27.650", "As 2.024 -0.021 29.143", "As 6.050 3.992 29.143", "As 6.030 -0.021 29.143", "As 2.004 3.993 29.143", "Ga 1.996 1.955 30.556", "Ga 6.059 6.030 30.556", "Ga 1.995 6.030 30.556", "Ga 6.058 1.955 30.557", "As 4.027 2.000 31.952", "As 0.013 5.990 32.000", "As 4.027 5.984 31.952", "As 0.013 1.995 32.000", "Ga 0.013 -0.021 33.393", "Ga 4.027 3.992 33.381", "Ga 4.027 -0.022 33.355", "Ga 0.013 3.992 33.409", "As 2.029 -0.022 34.796", "As 6.026 3.992 34.810", "As 6.024 -0.021 34.796", "As 2.027 3.992 34.810", "Ga 2.024 1.982 36.212", "Ga 6.029 6.002 36.212", "Ga 2.024 6.002 36.213", "Ga 6.029 1.982 36.213", "As 4.026 1.983 37.635", "As 0.013 6.002 37.626", "As 4.026 6.001 37.635", "As 0.013 1.983 37.626", "Ga 0.013 -0.021 39.039", "Ga 4.026 3.992 39.041", "Ga 4.026 -0.021 39.045", "Ga 0.013 3.992 39.035", "As 2.018 -0.021 40.459", "As 6.035 3.992 40.456", "As 6.035 -0.021 40.459", "As 2.018 3.993 40.456", "Ga 2.019 1.986 41.867", "Ga 6.034 5.999 41.867", "Ga 2.019 5.999 41.867", "Ga 6.034 1.986 41.867", "As 4.026 1.986 43.284", "As 0.013 5.998 43.286", "As 4.026 6.000 43.284", "As 0.013 1.987 43.286", "Ga 0.013 -0.021 44.693", "Ga 4.026 3.993 44.693", "Ga 4.026 -0.021 44.695", "Ga 0.013 3.993 44.697", "As 2.018 -0.020 46.112", "As 6.031 3.993 46.112", "As 6.034 -0.020 46.112", "As 2.021 3.993 46.112", "Ga 2.020 1.986 47.522", "Ga 6.033 6.000 47.522", "Ga 2.020 6.000 47.522", "Ga 6.033 1.986 47.522", "As 4.026 1.981 48.939", "As 0.013 5.995 48.939", "As 4.026 6.006 48.939", "As 0.013 1.992 48.939", "Ga 0.013 -0.020 50.337", "Ga 4.026 3.994 50.337", "Ga 4.026 -0.020 50.362", "Ga 0.013 3.994 50.361", "As 2.005 -0.019 51.768", "As 6.019 3.994 51.768", "As 6.047 -0.019 51.768", "As 2.034 3.995 51.768", "Ga 2.019 1.988 53.178", "Ga 6.033 6.001 53.178", "Ga 2.019 6.001 53.178", "Ga 6.033 1.988 53.178", "As 4.026 1.979 54.596", "As 0.013 5.993 54.596", "As 4.026 6.012 54.596", "As 0.013 1.998 54.596", "Ga 0.013 -0.018 56.048", "Ga 4.026 3.995 56.048", "Ge 4.026 -0.018 56.070", "Ge 0.013 3.996 56.070"]}, "notes_on_the_results": {"warnings": ["In r²SCAN the segregation energy from Ge changes by −0.22 eV at the lower density, so the main value isn't a lone dopant's."]}, "run_times": ["r²SCAN relaxation in our DFT code, 14 runs (160 atoms): 316 to 771 s each on 16 vCPUs (AMD EPYC).", "search of the dopant's sites with the learned potential PET-MAD (160 atoms): 307 s on 16 vCPUs (AMD EPYC).", "r²SCAN single point in our DFT code, 11 runs (160 atoms): 221 to 670 s each on 32 vCPUs (AMD EPYC).", "HSE06 single point in our DFT code, 6 runs (160 atoms): 139 to 219 s each on 32 vCPUs (AMD EPYC).", "r²SCAN single point in our DFT code, 6 runs (160 atoms): 109 to 191 s each on 16 vCPUs (AMD EPYC).", "r²SCAN relaxation in our DFT code, 3 runs (320 atoms): 435 to 637 s each on 32 vCPUs (AMD EPYC, Intel Xeon).", "r²SCAN single point in our DFT code, 3 runs (320 atoms): 806 to 1,216 s each on 60 vCPUs (Intel Xeon).", "r²SCAN band edges of a bulk crystal in our DFT code, 4 runs (2 atoms): 4 to 8 s each on 16 vCPUs (AMD EPYC).", "HSE06 band edges of a bulk crystal in our DFT code, 2 runs (2 atoms): 6 to 7 s each on 16 vCPUs (AMD EPYC)."]}